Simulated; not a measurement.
{"formula": "Sc2Fe3Ir", "space_group": "P6_3/mmc", "property": "electric field gradients and quadrupole couplings", "method": {"name": "r²SCAN", "program": "dft", "known_error": "These runs use the DFT code's usual PAW data, as the ground state did."}, "notes": ["The gradients are for atoms at rest. Vzz is the tensor's principal value of largest size. A coupling is the size of eQVzz/h, for the isotope's tabulated quadrupole moment Q (Stone, IAEA, INDC(NDS)-0833, 2021).", "Spin–orbit coupling is left out, which can move the gradients at and beside Ir. In our tests it moved some heavy elements' by next to nothing, and Bi's in Bi₂Se₃ by over half.", "The gradients are those of the magnetic state, whose order, uneven filling of the orbitals or slight distortion can give a site a gradient or an asymmetry that the structure's symmetry forbids. Where it makes a site's atoms differ, the largest is given. An NQR line leaves out the hyperfine field of that order, which would split it.", "The remaining notes are on the crystal's structure and ground state.", "r²SCAN puts the magnetic metals Cr, Fe and Co too low in energy beside many of their compounds, so one that has been made can seem unstable, most of all where that element is among its competing phases.", "r²SCAN can give a metal moments that are too large, or that the real one lacks, and can choose the wrong order."], "caution": "Some of these results are doubtful; see the notes after them.", "values": {"sites": {"Sc": {"Vzz_1e21_V_per_m2": 0.17, "asymmetry": 0.0, "isotope": "45Sc", "quadrupole_coupling_size_MHz": 0.913, "highest_NQR_line_MHz": 0.196}, "Fe": {"Vzz_1e21_V_per_m2": -5.47, "asymmetry": 0.47}, "Ir": {"Vzz_1e21_V_per_m2": -19.5, "asymmetry": 0.0, "Vzz_axis": "along c", "isotope": "191Ir", "quadrupole_coupling_size_MHz": 384, "highest_NQR_line_MHz": 192}}}, "structure": {"cell": {"a": 4.995, "c": 8.436}, "sites": [["Sc", "4f", "1/3", "2/3", 0.062], ["Fe", "6h", 0.8294, 0.6588, 0.25], ["Ir", "2a", 0, 0, 0]], "relaxed_in": "r²SCAN", "starting_structure": "a calculated one from the Alexandria database"}, "ground_state": {"method": "r²SCAN", "program": "dft", "energy_above_hull_meV_per_atom": 40, "magnetic_order": "ferrimagnetic"}, "notes_on_the_results": {"notes": ["By Löwdin's projections in the DFT code, Ir's d orbitals hold 8.12 electrons, and dxy + dx²−y² − (dxz + dyz)/2 − dz² is +0.06, with z along the axis of Vzz. These counts move charge from anions to cations, so they compare only between sites with like neighbours, and to about 0.03 electron. A positive imbalance makes Vzz more positive, but uneven p orbitals, which aren't counted, often outweigh it.", "The gradient at Ir is less sure than the known error says.", "At Sc and Fe, a coarser mesh of k-points may change the gradient by up to a quarter, or by 0.04 × 10²¹ V/m² where it is small.", "The remaining notes are on the crystal's structure and ground state.", "The crystal lies 40 meV per atom above another structure of this formula, one from Alexandria in space group R-3m."]}, "run_times": {"this_property": ["r²SCAN single point with electric field gradients (12 atoms, 1,352 k-points, spin-polarised): 2.2 min on 4 vCPUs (Intel Xeon).", "r²SCAN single point with electric field gradients on a coarser k-mesh as a check (12 atoms, 600 k-points, spin-polarised): 67 s on 4 vCPUs (Intel Xeon).", "r²SCAN single point (12 atoms, 600 k-points, spin-polarised): 27 s on 16 vCPUs (Intel Xeon).", "Together these used 21 vCPU-minutes."]}}